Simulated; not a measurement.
{"formula": "K2AgCeCl8", "space_group": "P-1", "property": "band gap", "method": {"name": "HSE06, without phonons or spin–orbit coupling", "program": "dft", "known_error": "We have no test on such magnets, and in our tests on 44 magnetic insulators of 3d metals HSE06 missed the measured gap by 0.7 eV on average."}, "notes": ["Whether the gap is direct is judged in the zone of the magnetic cell, which is twice as large as the crystal's primitive cell and folds its bands.", "The remaining notes are on the crystal's structure and ground state.", "r²SCAN+rVV10 can choose the wrong magnetic order, or give one to a crystal that really has none."], "caution": "The crystal's structure or ground state is in some doubt; see the notes after the results.", "values": {"band_gap_eV": 1.65, "gap_type": "indirect, but nearly direct", "least_direct_gap_eV": 1.66, "sizes_of_the_largest_moments_within_atomic_spheres_μB": {"Ag": 0.41, "Cl": 0.13}}, "structure": {"cell": {"a": 6.76, "b": 7.275, "c": 7.981, "alpha": 77.32, "beta": 76.94, "gamma": 71.9}, "sites": [["K", "2i", 0.4224, 0.3591, 0.2802], ["Ag", "1a", 0, 0, 0], ["Ce", "1b", 0, 0, 0.5], ["Cl", "2i", 0.2466, 0.037, 0.1846], ["Cl", "2i", 0.1914, 0.6286, 0.5592], ["Cl", "2i", 0.1869, 0.6612, 0.0128], ["Cl", "2i", 0.2659, 0.0857, 0.642]], "relaxed_in": "r²SCAN+rVV10", "starting_structure": "a calculated one from the Alexandria database"}, "ground_state": {"method": "r²SCAN+rVV10", "program": "dft", "energy_above_hull_meV_per_atom": 61, "band_gap_eV": 0.65, "magnetic_order": "antiferromagnetic", "kind_of_order_is_decided_in_this_method": false}, "notes_on_the_results": {"notes": ["The remaining notes are on the crystal's structure and ground state.", "The crystal's relaxation moved far from the starting structure.", "The magnetic order is undecided, since the lowest states are too close to rank with confidence.", "The gap depends on the order: in r²SCAN+rVV10 and on the same k-points, another state, with a net moment of 1.0 μB per formula unit, has a gap that is 0.09 eV narrower."]}, "run_times": {"this_property": ["HSE06 single point with band energies (24 atoms, 12 k-points, bands at 7 k-points, spin-polarised): 9.7 min on 32 vCPUs (Intel Xeon)."]}}